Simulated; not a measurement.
{"material": "GaN with Ca on 16.7% of the cation sites and Zr on 16.7% of the cation sites, as a (0001) film at -2% biaxial strain", "series": ["GaN with 8 X on cation sites and 8 Zr on cation sites, in a cell of 48 formula units, as a film at -2% strain: the element X changes", "GaN with 8 Ca on cation sites and 8 X on cation sites, in a cell of 48 formula units, as a film at -2% strain: the element X changes", "GaN with n Ca on cation sites and n Zr on cation sites, in a cell of 48 formula units, as a film at -2% strain: the number n changes", "GaN with 8 Ca on cation sites and 8 Zr on cation sites, in a cell of 48 formula units, as a film: the strain changes"], "method": "Plane-wave PAW DFT in our DFT code, with static nuclei, in a neutral periodic cell of 48 formula units, Ga32Ca8Zr8N48. Structures were searched with the learned potential PET-MAD, which also proposed the steps, and relaxed on r²SCAN+rVV10's forces at the k-point (¼, ¼, ¼). Values in r²SCAN, PBEsol and LDA are each relaxed again in that functional, on its own lattice, and HSE06's are single points on the r²SCAN+rVV10 structures. Energies, gaps and charges are taken on four k-points that include Γ, after a search for lower electronic states, which also tries spin in the main method, and in the others if the gap is narrow. A gap is between the last filled and the first empty level there, a defect's included. The smooth cutoff is centred at 570 eV, or 510 eV in HSE06. The film is a bulk cell with no surfaces, whose plane is held at this strain from the same composition's stress-free wurtzite phase (positive is tensile). Its height is free. The cations are in one fixed quasi-random arrangement. Coordinations are Hoppe's effective ones, with their weighted bond lengths. The dopants' and vacancies' sites aren't searched again in the reversed state, so it can differ in energy. Uniform reversal is a climbing elastic band on which the columns of atoms along c are held in step. The atoms are otherwise free. A barrier is its top over the starting state. That top wasn't tested for a second unstable direction, so a lower way may lie beside it. The polarisation is half the charge that a reversal moves along c, by Berry phases. Those phases, and the images' and the reversed state's energies, are at (¼, ¼, ¼). The steepest slope is the field along c at which the band's own path would run downhill throughout. Nothing is relaxed in a field, so it only estimates the intrinsic coercive field. Real films switch by nuclei and moving walls, at lower fields. The free path holds no atoms, and its barrier depends on the cell's size. It was searched with PET-MAD, on which its way between the saddles rests. The other methods have only the saddle that is highest in the main one.", "known_errors": ["The checks against measurements give mean differences, for r²SCAN+rVV10 unless another method is named. Our marks were set beforehand. A value's is in brackets, and changes between compositions or stresses have to be within 50% of their size, with 80% going the right way.", "The polarisation, against the remanent one of AlScN, AlBN, AlYN, AlGdN, GaScN and ZnMgO films: 7% off on 15 values (mark 10%); the changes are 37% off; 6 of 6 go the right way. This met our marks.", "The steepest slope of a uniform reversal's energy against its polarisation, in stress-free cells, against alloy films' coercive fields: 4.0 times as large on 9 values (mark 50%). This missed our marks. In clamped AlScN it's 6 times. Films switch by nuclei and moving walls.", "That slope's relative changes, against those of coercive fields: the changes are 39% off; 12 of 14 go the right way. This met our marks.", "Barriers have no measured values. Other dopants weren't checked, nor the effects of vacancies.", "VASP's r²SCAN+rVV10 differs by 1% on 6 barriers (of 228 meV per formula unit on average).", "In undoped crystals, on 24 barriers (of 409 meV per formula unit on average), the differences from the RPA are 3% for r²SCAN+rVV10, 4% for r²SCAN, 8% for PBEsol, 4% for LDA and 2% for HSE06.", "The free path is searched twice, the second time harder, and the lower sound one is kept. ", "Our DFT code warns that the Berry phases' mesh is coarse, but 2×2×4 k-points changed 7 polarisations by 0.2% at most.", "Another quasi-random arrangement of the dopants changed 12 uniform barriers by 4% on average, and 19 meV per formula unit at most."], "starting_state": {"r²SCAN+rVV10": {"a_A": 3.288, "c_A": 5.398, "c_over_a": 1.642, "mean_u": 0.3772, "least_and_most_buckling_of_a_column_A": [0.4, 0.81], "volume_per_cation_site_A3": 25.28, "by_element": {"Ga": {"coordination": 3.9, "bond_A": 1.95, "bader_charge_e": 1.63}, "Ca": {"coordination": 4.0, "bond_A": 2.272, "bader_charge_e": 1.44}, "Zr": {"coordination": 3.9, "bond_A": 2.059, "bader_charge_e": 2.26}, "N": {"coordination": 3.6, "bond_A": 1.984, "bader_charge_e": -1.71}}, "mean_stress_in_the_plane_GPa": -5.2}, "gap_eV": {"r²SCAN+rVV10": 1.78, "HSE06": 2.56}}, "uniform_reversal": {"by the layered hexagonal structure": {"motion": "Each buckled layer flattens, and buckles the other way.", "barrier_meV_per_formula_unit": {"r²SCAN+rVV10": 407.3, "r²SCAN": 397.7, "PBEsol": 384.5, "LDA": 400.5, "HSE06": 405.0}, "polarisation_uC_per_cm2": {"r²SCAN+rVV10": 123.3, "r²SCAN": 122.7, "PBEsol": 123.3, "LDA": 125.6}, "steepest_slope_as_a_field_there_and_back_MV_per_cm": {"r²SCAN+rVV10": [31.2, 35.6], "r²SCAN": [31.4, 36.0], "PBEsol": [29.4, 33.8], "LDA": [30.4, 34.8]}, "reversed_state's_energy_meV_per_formula_unit": {"r²SCAN+rVV10": -3.0, "r²SCAN": -1.9, "PBEsol": -1.8, "LDA": -2.9}, "r²SCAN+rVV10": {"anions'_mean_travel_against_the_cations_A": 1.32, "effective_charge_of_an_anion_over_that_travel_e": -2.95, "images": {"charge_switched_uC_per_cm2": [0.0, 1.5, 6.8, 23.7, 49.0, 76.2, 104.0, 132.0, 152.7, 174.0, 197.1, 221.0, 239.4, 245.4, 246.5], "energy_meV_per_formula_unit": [0.0, 7.5, 34.1, 107.8, 225.7, 327.4, 388.5, 407.6, 394.9, 349.2, 258.8, 133.8, 39.4, 5.3, -3.0], "largest_force_left_eV_per_A": 0.07}}, "top": {"r²SCAN+rVV10": {"a_A": 3.288, "c_A": 5.403, "c_over_a": 1.643, "mean_u": 0.5085, "least_and_most_buckling_of_a_column_A": [-0.07, 0.0], "volume_per_cation_site_A3": 25.3, "by_element": {"Ga": {"coordination": 3.2, "bond_A": 1.861, "bader_charge_e": 1.62}, "Ca": {"coordination": 4.0, "bond_A": 2.238, "bader_charge_e": 1.43}, "Zr": {"coordination": 4.2, "bond_A": 2.07, "bader_charge_e": 2.32}, "N": {"coordination": 3.0, "bond_A": 1.909, "bader_charge_e": -1.7}}, "mean_stress_in_the_plane_GPa": -16.7}, "gap_eV": {"r²SCAN+rVV10": 1.89, "HSE06": 2.64}}}}, "lowest_free_path_found": {"search": "PET-MAD relaxed 10 paths, towards 1 reversed state. The one that was kept, by its r²SCAN+rVV10 top, began as the route by the layered hexagonal structure, taken by single columns. It has 16 high summits in PET-MAD, of which r²SCAN+rVV10 refined 1.", "barrier_meV_per_formula_unit": {"r²SCAN+rVV10": 65.5, "r²SCAN": 60.7, "PBEsol": 62.6, "LDA": 67.1, "HSE06": 57.7}, "r²SCAN+rVV10": {"barrier_eV_per_cell": 3.14, "barrier_over_the_lowest_uniform_one": 0.16, "columns_at_the_top": {"under a fifth of the way": 10, "on their way": 1, "over four fifths of the way": 13}}, "top": {"r²SCAN+rVV10": {"a_A": 3.288, "c_A": 5.504, "c_over_a": 1.674, "mean_u": 0.5193, "least_and_most_buckling_of_a_column_A": [-0.84, 0.86], "volume_per_cation_site_A3": 25.77, "by_element": {"Ga": {"coordination": 3.9, "bond_A": 1.942, "bader_charge_e": 1.63}, "Ca": {"coordination": 4.1, "bond_A": 2.312, "bader_charge_e": 1.46}, "Zr": {"coordination": 3.9, "bond_A": 2.065, "bader_charge_e": 2.3}, "N": {"coordination": 3.5, "bond_A": 1.976, "bader_charge_e": -1.71}}, "mean_stress_in_the_plane_GPa": -5.3}, "gap_eV": {"r²SCAN+rVV10": 1.81, "HSE06": 2.62}}}, "changes": {"from": "GaN with Ca on 16.7% of the cation sites and Zr on 16.7% of the cation sites, as a (0001) film at 0% biaxial strain", "the barrier to uniform reversal by the layered hexagonal structure, in meV per formula unit": {"r²SCAN+rVV10": 79.1, "r²SCAN": 69.1, "PBEsol": 82.5, "LDA": 91.5, "HSE06": 69.5, "methods_agree_on_the_sign": "yes"}, "the barrier on the lowest free path found, in meV per formula unit": {"r²SCAN+rVV10": -0.1, "r²SCAN": -0.4, "PBEsol": -0.4, "LDA": -0.6, "HSE06": -1.5, "methods_agree_on_the_sign": "too close to tell"}, "the polarisation that reverses by the layered hexagonal structure, in μC/cm²": {"r²SCAN+rVV10": 10.3, "r²SCAN": 9.8, "PBEsol": 10.1, "LDA": 10.8, "methods_agree_on_the_sign": "yes"}}, "r²SCAN+rVV10_structure_at_the_top_by_the_layered_hexagonal_structure": {"cell_A": [[9.865, 0.0, 0.0], [0.0, 11.392, 0.0], [0.0, 0.0, 10.806]], "fractional_positions": {"Ga": "0.9998 0.0172 0.9886; 0.1561 0.2542 0.9568; 0.9993 0.1571 0.2481; 0.9824 0.9964 0.4441; 0.1562 0.2561 0.4724; 0.9847 0.1673 0.6775; 0.1489 0.4196 0.7037; 0.0092 0.6825 0.1882; 0.1594 0.9188 0.2382; 0.9848 0.5023 0.4584; 0.0081 0.6687 0.7478; 0.1648 0.9317 0.7082; 0.3309 0.1659 0.2205; 0.4958 0.4001 0.2257; 0.5155 0.2514 0.4869; 0.3298 0.4910 0.9714; 0.5022 0.7132 0.9752; 0.4972 0.9229 0.2377; 0.5208 0.7488 0.4567; 0.5101 0.9128 0.6685; 0.8305 0.2399 0.9732; 0.6632 0.1552 0.1847; 0.6736 0.9997 0.4681; 0.8235 0.2448 0.4491; 0.6773 0.1575 0.7419; 0.8416 0.4121 0.7181; 0.6714 0.5037 0.9456; 0.8288 0.9278 0.1695; 0.6809 0.5028 0.4885; 0.8342 0.7542 0.4685; 0.7011 0.6805 0.7190; 0.8440 0.9283 0.7572", "Ca": "0.1594 0.4103 0.2267; 0.3294 0.0094 0.9770; 0.3298 0.0187 0.4603; 0.3245 0.1762 0.7131; 0.5089 0.4231 0.7152; 0.3622 0.6753 0.7378; 0.6236 0.9716 0.9485; 0.8509 0.7568 0.9666", "Zr": "0.9980 0.4965 0.9712; 0.2090 0.7717 0.9457; 0.1621 0.7501 0.5019; 0.5059 0.2607 0.9553; 0.3405 0.6622 0.2387; 0.3345 0.4878 0.4791; 0.8210 0.4081 0.2095; 0.6802 0.6678 0.2194", "N": "0.9895 0.9968 0.2293; 0.1662 0.2230 0.2655; 0.9878 0.1618 0.4677; 0.1410 0.4218 0.4454; 0.0015 0.0089 0.7135; 0.1295 0.2654 0.6739; 0.9990 0.1771 0.9680; 0.1722 0.4116 0.9936; 0.9740 0.5230 0.1792; 0.1646 0.7517 0.2420; 0.9846 0.6595 0.4926; 0.1427 0.9125 0.4430; 0.9958 0.5007 0.7588; 0.1610 0.7635 0.7124; 0.0444 0.6643 0.9532; 0.1415 0.9170 0.0133; 0.3329 0.0002 0.2292; 0.4949 0.2430 0.1859; 0.3391 0.2122 0.4902; 0.5279 0.4143 0.5004; 0.3398 0.9816 0.7085; 0.5255 0.2404 0.7661; 0.3209 0.1944 0.9508; 0.4995 0.4388 0.9431; 0.3540 0.4886 0.2780; 0.5109 0.7625 0.2621; 0.3451 0.6709 0.4537; 0.5170 0.9121 0.4829; 0.3048 0.4982 0.6779; 0.5464 0.7513 0.6824; 0.3375 0.6399 0.0329; 0.4225 0.8460 0.9339; 0.6566 0.9922 0.1987; 0.8304 0.2305 0.2277; 0.6624 0.1609 0.4444; 0.8302 0.4121 0.4404; 0.6724 0.9962 0.7258; 0.8255 0.2521 0.7054; 0.6730 0.1602 0.9916; 0.8137 0.4036 0.9975; 0.6471 0.4899 0.2107; 0.8491 0.7648 0.1955; 0.6843 0.6581 0.4335; 0.8275 0.9124 0.4661; 0.7030 0.5191 0.7336; 0.8552 0.7634 0.7463; 0.6668 0.6549 0.0109; 0.8376 0.9448 0.9709"}}, "run_times": ["one route's r²SCAN+rVV10 relaxations and elastic bands in our DFT code, with starts and steps from PET-MAD (96 atoms): 1,700 s on 8 vCPUs (AMD EPYC 9755).", "a search for paths with PET-MAD, and its r²SCAN+rVV10 saddles in our DFT code, 2 runs (96 atoms): 2,904 to 7,530 s each on 16 vCPUs (AMD EPYC 9755).", "r²SCAN+rVV10 single points in our DFT code, with a search for lower electronic states and Bader charges (96 atoms): 851 s on 8 vCPUs (AMD EPYC 9755).", "the phases, bands and saddle relaxed again in r²SCAN, in our DFT code, with steps from PET-MAD (96 atoms): 1,077 s on 8 vCPUs (AMD EPYC 9755).", "r²SCAN single points in our DFT code, with a search for lower electronic states (96 atoms): 392 s on 8 vCPUs (AMD EPYC 9755).", "the phases, bands and saddle relaxed again in PBEsol, in our DFT code, with steps from PET-MAD (96 atoms): 724 s on 8 vCPUs (AMD EPYC 9755).", "PBEsol single points in our DFT code, with a search for lower electronic states (96 atoms): 115 s on 8 vCPUs (AMD EPYC 9755).", "the phases, bands and saddle relaxed again in LDA, in our DFT code, with steps from PET-MAD (96 atoms): 779 s on 8 vCPUs (AMD EPYC 9755).", "LDA single points in our DFT code, with a search for lower electronic states (96 atoms): 104 s on 8 vCPUs (AMD EPYC 9755).", "HSE06 single points in our DFT code, with a search for lower electronic states (96 atoms): 34 s on one H100.", "r²SCAN+rVV10 single points in our DFT code, with a search for lower electronic states and Berry phases (96 atoms): 724 s on 8 vCPUs (AMD EPYC 9755).", "r²SCAN single points in our DFT code, with a search for lower electronic states and Berry phases (96 atoms): 970 s on 8 vCPUs (AMD EPYC 9755).", "PBEsol single points in our DFT code, with a search for lower electronic states and Berry phases (96 atoms): 207 s on 8 vCPUs (AMD EPYC 9755).", "LDA single points in our DFT code, with a search for lower electronic states and Berry phases (96 atoms): 207 s on 8 vCPUs (AMD EPYC 9755)."]}